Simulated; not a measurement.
{"formula": "Ba8ZrTi7O24", "space_group": "I4mm", "property": "Pockels effect", "method": {"name": "r²SCAN perturbation theory for χ⁽²⁾, the Raman tensors, the Born charges and the vibrations at Γ, in a clamped cell at 0 K and at low optical frequency", "program": "The DFT code, with our own scripts for combining those by Veithen, Gonze and Ghosez's formula", "known_error": "In our tests of χ⁽²⁾, from which the electrons' part follows, on 17 crystals with gaps over 1.5 eV in r²SCAN, a main entry was typically 15% from the one measured with infrared light and at worst 3 times it, in NaNO₂, and small entries were far rougher."}, "notes": ["The electrons' response keeps r²SCAN's own gap, which is about 2.3 eV on its k-mesh, though a mesh can miss the band edges. The electrons' part of r doesn't rest on the vibrations, and is given for its own best directions.", "But for a few atoms, the crystal's cell is nearly 8 copies of a smaller one. The smaller cell's bands and phonon branches are folded into this one's zone, so a gap may be direct, or a state or mode lie at Γ, only by that folding.", "The remaining notes are on the crystal's structure and ground state.", "The gap in r²SCAN is typically 20 to 30% too narrow, by our tests."], "values": {"largest_r_pm_per_V": null, "largest_n3r_pm_per_V": null, "largest_n3r_over_the_permittivity_along_the_field_pm_per_V": null, "largest_electrons_part_pm_per_V": 1.77, "refractive_indices_for_light_polarised": {"across c": 2.354, "along c": 2.238}}, "structure": {"cell": {"a": 8.01, "c": 16.438}, "sites": [["Ba", "8c", 0.2455, 0.2455, 0], ["Ba", "8c", 0.2481, 0.2481, 0.2528], ["Zr", "2a", 0, 0, 0.6266], ["Ti", "2a", 0, 0, 0.1312], ["Ti", "2a", 0, 0, 0.3795], ["Ti", "2a", 0, 0, 0.8773], ["Ti", "4b", 0, 0.5, 0.1321], ["Ti", "4b", 0, 0.5, 0.381], ["O", "2a", 0, 0, 0.2433], ["O", "2a", 0, 0, 0.4918], ["O", "2a", 0, 0, 0.7503], ["O", "2a", 0, 0, 0.9914], ["O", "4b", 0, 0.5, 0.2431], ["O", "4b", 0, 0.5, 0.4911], ["O", "8d", 0.2487, 0, 0.1222], ["O", "8d", 0.2489, 0, 0.3712], ["O", "8d", 0.2512, 0, 0.8719], ["O", "8d", 0.2592, 0, 0.6199]], "relaxed_in": "r²SCAN", "starting_structure": "an ordered model of a disordered alloy, made by putting other elements into a structure from the Materials Project or the Crystallography Open Database and relaxing it with the learned potential PET-OMat"}, "ground_state": {"method": "r²SCAN", "program": "dft", "energy_above_hull_meV_per_atom": 5, "magnetic_order": "none"}, "notes_on_the_results": {"notes": ["No r is given. A vibration at Γ is imaginary, at 181i cm⁻¹, so in r²SCAN the crystal would distort, unless zero-point motion or heat holds it. The ions' response is given only at a minimum. That vibration's kinetic energy is 52% Ti and 48% O. Moving the atoms along the vibration at 181i cm⁻¹ would lower the space group to Cm, or further, depending on how its components are combined."]}, "run_times": {"this_property": ["r²SCAN DFPT Raman tensors and χ⁽²⁾ with their ground state (40 atoms, 3×3×3 k-mesh, further k-points of its own for the field's response): 4.2 min on 16 vCPUs (AMD EPYC).", "r²SCAN DFPT Γ-point phonons, permittivity and Born charges with their ground state (40 atoms, 32 k-points, further k-points of its own for the field's response): 3.7 min on 16 vCPUs (AMD EPYC).", "Together these used 2.1 vCPU-hours."]}}